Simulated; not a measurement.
{"formula": "Pd3Te8", "space_group": "R-3", "property": "band gap", "method": {"name": "HSE06, without phonons or spin–orbit coupling, but for the values that name the coupling", "program": "dft", "known_error": "In our tests HSE06 closed several narrow gaps, of up to 0.3 eV, and an optical one of 0.75 eV. A zero can also be false where the real crystal has a lower symmetry."}, "notes": ["The calculation keeps the crystal's symmetry, so it could miss a gap that needs orbitals or charges to order, or atoms to pair."], "values": {"band_gap_eV": 0.0, "band_gap_with_spin_orbit_eV": 0.0}, "structure": {"cell": {"a": 9.449, "c": 10.738}, "sites": [["Pd", "9d", 0.5, 0, 0.5], ["Te", "6c", 0, 0, 0.1312], ["Te", "18f", -0.0012, 0.2416, 0.6009]], "relaxed_in": "r²SCAN+rVV10", "starting_structure": "a calculated one, made by putting other elements into a structure from the Materials Project or the Crystallography Open Database and relaxing it with the learned potential PET-OMat"}, "ground_state": {"method": "r²SCAN+rVV10", "program": "dft", "energy_above_hull_meV_per_atom": 33, "band_gap_eV": 0.0, "band_gap_with_spin_orbit_eV": 0.0, "magnetic_order": "none"}, "notes_on_the_results": {"notes": ["When HSE06 is made self-consistent with spin–orbit coupling, there is still no gap."]}, "run_times": {"this_property": ["HSE06 single point with band energies (11 atoms, 54 k-points, bands at 11 k-points): 2.6 min on 16 vCPUs (AMD EPYC).", "HSE06 single point (11 atoms, 54 k-points): 32 s on 16 vCPUs (AMD EPYC).", "r²SCAN+SOC single point with band energies (11 atoms, 108 k-points, with a search for the band edges over many further k-points): 20 s on 16 vCPUs (AMD EPYC).", "HSE06+SOC single point with band energies (11 atoms, 54 k-points, bands at 2 k-points): 9.1 min on 32 vCPUs (AMD EPYC).", "r²SCAN single point (11 atoms, 54 k-points): 10 s on 4 vCPUs (AMD EPYC).", "r²SCAN single point (11 atoms, 324 k-points): 10 s on 16 vCPUs (AMD EPYC).", "r²SCAN single point with band energies (11 atoms, 196 k-points, bands at 148 k-points): 15 s on 16 vCPUs (AMD EPYC).", "Together these used 5.9 vCPU-hours."]}}